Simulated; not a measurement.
{"formula": "ScNbSi2O8", "space_group": "I-4m2", "property": "piezoelectric response", "method": {"name": "r²SCAN, from the Berry phases and stresses of strained cells, the Born charges and the vibrations at Γ, at 0 K", "program": "dft", "known_error": "In our tests of r²SCAN on three crystals like wurtzite, d₃₃ was 2 to 20% from the measured one, and a soft crystal's coefficients, or those whose electrons' and atoms' parts largely cancel, can be much further off."}, "notes": ["The coefficients are the independent ones of one domain, in Voigt's notation, with x along a and y in the plane of a and b. e is for a held strain, and d for a free crystal. Both change sign in the inverted crystal.", "The remaining notes are on the crystal's structure and ground state.", "In a wide-gap oxide of Ti, V, Nb, Ta, Mo or W, the gap in r²SCAN is typically 0 to 15% below the measured edge of absorption, by our tests."], "structure": {"cell": {"a": 6.491, "c": 5.913}, "sites": [["Sc", "2a", 0, 0, 0], ["Nb", "2c", 0, 0.5, 0.25], ["Si", "2b", 0, 0, 0.5], ["Si", "2d", 0, 0.5, 0.75], ["O", "8i", 0.1924, 0, 0.6754], ["O", "8i", 0.3184, 0, 0.0621]], "relaxed_in": "r²SCAN", "starting_structure": "a calculated one from the Alexandria database"}, "values": {"largest_longitudinal_e_C_per_m2": 0.61, "largest_longitudinal_d_pC_per_N": 2.6, "largest_shear_d_pC_per_N": 5.7, "size_of_hydrostatic_d_pC_per_N": 0.0, "largest_longitudinal_g_mV_m_per_N": 19.7, "largest_thickness_coupling_k2_percent": 0.7, "largest_shear_thickness_coupling_k2_percent": 2.7, "largest_clamped_film_e31f_C_per_m2": 0.76, "largest_harvesting_figure_GPa": 4.5, "e_C_per_m2": {"e15": 0.64, "e31": 0.31}, "d_pC_per_N": {"d15": 5.7, "d31": 0.9}, "elastic_constants_GPa": {"C11": 420, "C12": 76.6, "C13": 156, "C33": 492, "C44": 111, "C66": 58.8}}, "ground_state": {"method": "r²SCAN", "program": "dft", "energy_above_hull_meV_per_atom": 44, "magnetic_order": "none"}, "notes_on_the_results": {"notes": ["The longitudinal e is largest in size along (x, y, z) = (0.82, 0.00, 0.58), at +0.61 C/m². Of that, +0.04 comes from the electrons with the atoms held, and +0.57 from the atoms' shifts.", "A plate's most nearly longitudinal thickness vibration has a coupling k² of up to 0.7%, with the plate's normal along (x, y, z) = (0.82, 0.00, 0.58). Along it, the static permittivity with the cell held is 14.4, and the stiffness against stretching is 410 GPa. A shear thickness vibration's k² is up to 2.7%, with the normal along a. Its motion is along (x, y, z) = (0.00, 0.00, 1.00), with an e of 0.64 C/m² in size and a stiffness at zero field of 111 GPa. The static permittivity along that normal is 14.8.", "In a film that its substrate holds in the plane, the transverse coefficient e₃₁,f, which is the charge on its faces for a stretch in the plane, is up to 0.76 C/m² in size, with the film's normal along (x, y, z) = (0.87, 0.00, 0.48). With that normal, e₃₁,f is −0.76 C/m² for a stretch along (x, y, z) = (−0.48, 0.00, 0.87), against −0.35 for one across that. Of the −0.76, 0.00 comes from the electrons with the atoms held, and −0.76 from the atoms' shifts. The harvesting figure e₃₁,f²/ε is up to 4.5 GPa, with the normal along (x, y, z) = (0.87, 0.00, 0.49), where the film's relative permittivity is 14.6.", "In size, the largest longitudinal d is 2.6 pC/N, along (x, y, z) = (0.82, 0.00, 0.58). The largest voltage coefficient g of a plate with electrodes on its faces, which is d over the free crystal's permittivity, both along its normal, is 19.7 mV m/N, along (x, y, z) = (0.81, 0.00, 0.59). The largest shear coefficient of any cut is 5.7 pC/N in size, with the field along a, and the shear in a plane that contains the field. The crystal isn't polar, so an equal pressure on all sides gives no polarisation."]}, "run_times": {"this_property": ["r²SCAN DFPT Γ-point phonons, permittivity and Born charges with their ground state (12 atoms, 72 k-points, further k-points of its own for the field's response): 23 s on 16 vCPUs (Intel Xeon).", "r²SCAN single point with Berry-phase polarisation, 5 runs (12 atoms, 5×5×5 k-mesh): 8 to 19 s each on 4 vCPUs, summing to 62 s.", "Together these used 10 vCPU-minutes."]}}